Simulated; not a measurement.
{"formula": "Cs3Y3PuO8", "space_group": "R-3m", "property": "magnetic ground state among collinear orders", "method": {"name": "r²SCAN+U (U = 1 eV on Pu)", "program": "dft", "known_error": "Our tests don't give its error for the magnetic order of a compound of Np or Pu, and it can choose the wrong order, or give one to a crystal that really has none."}, "notes": ["The moments are spins alone, and a site's is that within a sphere whose radius is about 0.4 of its atom's shortest bond.", "The values with spin–orbit coupling rest on a further run, with no atom moved and the spins started along c. All the others leave it out. A small change in an actinide's spin doesn't show that the coupling matters little.", "The moments on plutonium are the spins alone, without the orbital moment, which opposes the spin and is usually as large or larger. The real moments on plutonium, and their order, may be quite different, or they may vanish.", "With spin–orbit coupling a gap in r²SCAN+U is usually too narrow, so it needn't be nearer the real one than the gap without."], "caution": "Some of these results are doubtful; see the notes after them.", "values": {"magnetic_order": "ferromagnetic", "kind_of_order_is_decided_in_this_method": false, "net_moment_μB_per_formula_unit": 4.0, "magnetisation_T": 0.16, "site_moments_μB": {"Pu": 3.57}, "with_spin_orbit": {"sizes_of_spin_moments_μB": {"Pu": 3.39}, "net_spin_moment_μB_per_formula_unit": 3.85}, "without_it_on_the_same_k_points": {"sizes_of_spin_moments_μB": {"Pu": 3.57}, "net_spin_moment_μB_per_formula_unit": 4.0}, "list_of_orders": [{"order": "spins opposed in none of the Pu–Pu pairs at 7.03 Å and all at 8.03 Å", "energy_meV_per_magnetic_atom": -0.1}, {"order": "spins opposed in 2/3 of the Pu–Pu pairs at 7.03 Å and 1/3 at 8.03 Å", "energy_meV_per_magnetic_atom": -0.1}, {"order": "parallel spins", "energy_meV_per_magnetic_atom": 0}, {"order": "spins opposed in 2/3 of the Pu–Pu pairs at 7.03 Å and 2/3 at 8.03 Å", "energy_meV_per_magnetic_atom": 0.1}]}, "structure": {"cell": {"a": 7.027, "c": 20.803}, "sites": [["Cs", "9d", 0.5, 0, 0.5], ["Y", "9e", 0.5, 0, 0], ["Pu", "3a", 0, 0, 0], ["O", "6c", 0, 0, 0.28], ["O", "18h", 0.163, 0.837, 0.0517]], "relaxed_in": "r²SCAN+U (U = 1 eV on Pu)", "starting_structure": "a calculated one from the Alexandria database"}, "ground_state": {"method": "r²SCAN+U", "program": "dft", "energy_above_hull_meV_per_atom": 17}, "notes_on_the_results": {"notes": ["By their coarse meshes of k-points, the list's energies can be several meV off.", "The magnetic order is undecided, since the lowest states are too close to rank with confidence. One of them has opposed spins and no net moment, and the values are for another. The spins lie 7.0 Å or more apart and hardly couple, so they would be paramagnetic at all but the lowest temperatures.", "This is the lowest state found from four collinear starts. The list's distances and energies, per Pu, are from rougher runs with fewer k-points, on the structure relaxed from parallel spins. With the full k-points, and relaxed only where that promised a gain, the best other state lies within 0.1 meV per Pu of it. In the rougher runs, an opposed order at −0.1 meV per Pu has a gap in r²SCAN+U that is 0.10 eV wider than parallel spins'.", "The electrons with a U may settle in several states, and this is the lowest that a search found in this cell."]}}